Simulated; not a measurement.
{"formula": "Ba2Cu4SnGe3", "space_group": "P-4m2", "property": "electric field gradients and quadrupole couplings", "method": {"name": "r²SCAN", "program": "dft", "known_error": "In our tests on 74 crystals, 83 quadrupole couplings of various elements lay typically 10% from the measured ones, and within 25% four times in five, though small ones can be far off."}, "notes": ["The gradients are for atoms at rest. Vzz is the tensor's principal value of largest size. A coupling is the size of eQVzz/h, for the isotope's tabulated quadrupole moment Q (Stone, IAEA, INDC(NDS)-0833, 2021). A site's number counts its element's sites in the structure's order.", "Spin–orbit coupling is left out, which can move the gradients at and beside Sn. In our tests it moved some heavy elements' by next to nothing, and Bi's in Bi₂Se₃ by over half."], "caution": "Some of these results are doubtful; see the notes after them.", "structure": {"cell": {"a": 4.42, "c": 10.632}, "sites": [["Ba", "2g", 0, 0.5, 0.2384], ["Cu", "1a", 0, 0, 0], ["Cu", "1b", 0.5, 0.5, 0], ["Cu", "2g", 0, 0.5, 0.6375], ["Sn", "1c", 0.5, 0.5, 0.5], ["Ge", "1d", 0, 0, 0.5], ["Ge", "2g", 0, 0.5, 0.8847]], "relaxed_in": "r²SCAN", "starting_structure": "a calculated one from the Alexandria database"}, "values": {"sites": {"Ba": {"Vzz_1e21_V_per_m2": 3.16, "asymmetry": 0.38, "isotope": "137Ba", "quadrupole_coupling_size_MHz": 18.1, "highest_NQR_line_MHz": 9.24}, "Cu1": {"Vzz_1e21_V_per_m2": 0.57, "asymmetry": 0.0, "Vzz_axis": "along c", "isotope": "63Cu", "quadrupole_coupling_size_MHz": 3.01, "highest_NQR_line_MHz": 1.5}, "Cu2": {"Vzz_1e21_V_per_m2": 0.57, "asymmetry": 0.0, "Vzz_axis": "along c", "isotope": "63Cu", "quadrupole_coupling_size_MHz": 3.06, "highest_NQR_line_MHz": 1.53}, "Cu3": {"Vzz_1e21_V_per_m2": -1.19, "asymmetry": 0.45, "Vzz_axis": "along c (towards a neighbouring Ge)", "isotope": "63Cu", "quadrupole_coupling_size_MHz": 6.33, "highest_NQR_line_MHz": 3.27}, "Sn": {"Vzz_1e21_V_per_m2": -20.2, "asymmetry": 0.0}, "Ge1": {"Vzz_1e21_V_per_m2": -11.4, "asymmetry": 0.0, "isotope": "73Ge", "quadrupole_coupling_size_MHz": 54.1, "highest_NQR_line_MHz": 9.01}, "Ge2": {"Vzz_1e21_V_per_m2": 2.92, "asymmetry": 0.08, "isotope": "73Ge", "quadrupole_coupling_size_MHz": 13.9, "highest_NQR_line_MHz": 2.31}}}, "ground_state": {"method": "r²SCAN", "program": "dft", "energy_above_hull_meV_per_atom": 83, "magnetic_order": "none"}, "notes_on_the_results": {"notes": ["At Cu1, a coarser mesh of k-points changes the gradient by 12%.", "At Cu2, a coarser mesh of k-points changes the gradient by 12%.", "At Cu3, a coarser mesh of k-points changes the gradient by 13%.", "By Löwdin's projections, Cu1's d orbitals hold 9.69 electrons, and dxy + dx²−y² − (dxz + dyz)/2 − dz² is −0.01, with z along the axis of Vzz; Cu2's d orbitals hold 9.69 electrons, and dxy + dx²−y² − (dxz + dyz)/2 − dz² is −0.01, with z along the axis of Vzz; Cu3's d orbitals hold 9.72 electrons, and dxy + dx²−y² − (dxz + dyz)/2 − dz² is −0.02, with z along the axis of Vzz. These counts move charge from anions to cations, so they compare only between sites with like neighbours, and to about 0.03 electron. A positive imbalance makes Vzz more positive, but uneven p orbitals, which aren't counted, often outweigh it.", "At Ba, Sn, Ge1 and Ge2, a coarser mesh of k-points may change the gradient by up to a quarter, or by 0.04 × 10²¹ V/m² where it is small."]}, "run_times": {"this_property": ["r²SCAN single point with electric field gradients, 2 runs (10 atoms): 25 s (1,960 k-points) and 26 s (968 k-points) on 16 vCPUs (AMD EPYC).", "r²SCAN single point (10 atoms, 432 k-points): 45 s on 4 vCPUs (AMD EPYC).", "Together these used 17 vCPU-minutes."]}}